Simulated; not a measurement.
{"formula": "Sb2Te3", "space_group": "R-3m", "property": "a dopant's or impurity's charge states, levels and formation energy", "of": {"defect": "interstitial Mo"}, "series": ["Guests between the atoms in Sb2Te3 (R-3m)", "Mo between the atoms in different crystals"], "results": {"r²SCAN+rVV10": {"method": {"name": "r²SCAN+rVV10 supercell at one k-point, searched from several starting structures in PBEsol, corrected for its size, and set against HSE06's band edges, with the energies of the states that are stable or nearly so from a larger supercell of 95 atoms at four k-points", "program": "VASP 6.6.1 for the supercells and the alignment of the band edges, and our DFT code for the host's permittivities, gap in HSE06 and competing phases, with our own scripts for the search, the relaxations and the size correction", "known_error": "As it's run here, against 10 measured levels of interstitials (all in Si or Ge), this method was 0.08 eV off on average, or 7% of the gap (18% at worst), where guessing mid-gap is 27% off. Any that it didn't find in the gap (2) count as at its edge. That passed our mark. As it's run here, against 33 measured levels of 4d and 5d metals on a site (21 in Si or Ge), this method was 0.18 eV off on average, or 14% of the gap (35% at worst), and mostly too high, where guessing mid-gap is 26% off. Any that it didn't find in the gap (5) count as at its edge. That passed our mark. For impurities of all sorts it missed our pass mark in Ge, since it lacked over a fifth of the levels and it often mistook the change from one guest to another: 29 levels were 24% of the gap off on average, and mostly too high. The tests of the method as it's run here weren't blind: the calculation, and our rules for which values count, were refined after results on those cases had been seen, though nothing was fitted to them. Formation energies were checked only for 8 interstitial 3d metals in Si, and were 0.43 eV (16%) from measured ones on average, and mostly too low.", "formation_energies": "They are VASP's, all lowered by 0.05 eV, which is our DFT code's difference from it on single points at a charge of +2, each with its own elements. That is because VASP's PAW files here are lighter."}, "values": {"host_band_gap_in_HSE06_eV": 0.43, "stable_charges": [2, 0], "further_charges_may_be_stable": true, "transition_levels": [{"charges": "+2/0", "above_valence_band_eV": 0.24, "below_conduction_band_eV": 0.19}], "formation_energy_with_fermi_level_at_valence_band_top_eV": {"+2": 2.02, "+1": 2.35, "0": 2.51}, "formation_energy_with_fermi_level_in_mid_gap_eV": 2.45, "growth_for_these_energies": {"favours_the_defect": "most", "chemical_potentials_from_elements_at_0_K_eV": {"Mo": -0.48}, "in_equilibrium_with": ["elemental Sb", "solid MoTe₂ from the Materials Project"]}, "capture_of_a_carrier": {"check_of_the_relaxation_energy": {"method": "r²SCAN+rVV10 in VASP, on its own structures, corrected for each cell's size", "in_the_first_supercell_at_one_k_point_eV": 0.17, "in_95_atoms_with_four_k_points_eV": 0.24, "doubt": "With the atoms held in the first supercell, that method's carrier may be mixed with its band, so that value isn't settled."}, "doubt": "In r²SCAN+rVV10 a larger supercell with four k-points makes the relaxation energy 41% higher. Neither cell's value is known to be right. This capture's own is the first cell's, so it and the distance, Huang–Rhys factor, barrier and emission that go with it can't be trusted. The zero-phonon line doesn't depend on it.", "charge_before": 1, "captures": "electron", "zero_phonon_line_eV": 0.27, "relaxation_energy_eV": null, "mean_phonon_energy_meV": null, "huang_rhys_factor": null, "classical_barrier_to_nonradiative_capture_eV": null, "emission_peak_if_radiative_eV": null, "emission_width_at_300_K_eV": null}}, "bader_charges": {"method": "Bader's partition of r²SCAN+rVV10's density in our DFT code, on VASP's structures and spins, in units of e. They are usually much smaller than formal charges.", "by_the_cell's_charge": {"+2": {"guest": 0.77, "nearest_neighbours": [{"element": "Sb", "count": 1, "mean_charge": 0.45, "in_the_perfect_crystal": 0.59}, {"element": "Te", "count": 6, "mean_charge": -0.38, "in_the_perfect_crystal": -0.35}]}, "0": {"guest": 0.51, "nearest_neighbours": [{"element": "Sb", "count": 3, "mean_charge": 0.37, "in_the_perfect_crystal": 0.59}, {"element": "Te", "count": 4, "mean_charge": -0.44, "in_the_perfect_crystal": -0.46}]}}}, "second_code": {"method": "Our DFT code repeated the stable states in r²SCAN+rVV10 as single points on VASP's structures and spins, with its own PAW files and its own energies of the elements. It then searched each for a lower electronic state, with the spin free and the atoms held. The structures, the band edges, any change in a larger supercell and any hydrogen-like estimate are taken from the first calculation, so those aren't checked.", "levels_above_valence_band": {"(+2/0)": {"VASP_eV": 0.24, "dft_eV": 0.25, "difference_as_percent_of_the_gap": 2.3}}, "formation_energy_from_the_elements_in_mid_gap": {"VASP_eV": 2.02, "dft_eV": 1.98, "difference_as_percent": -2.3}, "search_by_charge": {"+2": "It found no state more than 0.05 eV lower.", "0": "It found no state more than 0.05 eV lower."}}}, "HSE06": {"method": {"name": "HSE06 supercell at one k-point, with the atoms relaxed from where r²SCAN+rVV10 left them after a search in PBEsol, and also from where the other hybrid did, and corrected for its size, with r²SCAN+rVV10's changes of energy in a larger supercell of 95 atoms at four k-points", "program": "Our DFT code, after the semilocal runs in VASP 6.6.1, with our own scripts for the search, the relaxations and the size correction", "known_error": "As it's run here, against 9 measured levels of interstitials (all in Si or Ge), this method was 0.13 eV off on average, or 12% of the gap (28% at worst), where guessing mid-gap is 26% off. Any that it didn't find in the gap (2) count as at its edge. That missed our pass mark, since it lacked over a fifth of the levels. It gave no value for 1 more. As it's run here, against 33 measured levels of 4d and 5d metals on a site (21 in Si or Ge), this method was 0.12 eV off on average, or 10% of the gap (32% at worst), and mostly too high, where guessing mid-gap is 26% off. Any that it didn't find in the gap (6) count as at its edge. That passed our mark. For impurities of all sorts it missed our pass mark in Ge, since it lacked over a fifth of the levels and it often mistook the change from one guest to another: 30 levels were 24% of the gap off on average, and mostly too high. The tests of the method as it's run here weren't blind: the calculation, and our rules for which values count, were refined after results on those cases had been seen, though nothing was fitted to them."}, "values": {"host_band_gap_eV": 0.47, "stable_charges": null, "transition_levels": [{"charges": "+2/0", "above_valence_band_eV": null, "below_conduction_band_eV": null}]}}, "DD-RSH-CAM": {"method": {"name": "DD-RSH-CAM supercell at one k-point, with the atoms relaxed from where r²SCAN+rVV10 left them after a search in PBEsol, and also from where the other hybrid did, and corrected for its size, with r²SCAN+rVV10's changes of energy in a larger supercell of 95 atoms at four k-points", "program": "Our DFT code, after the semilocal runs in VASP 6.6.1, with our own scripts for the search, the relaxations and the size correction", "known_error": "As it's run here, against 9 measured levels of interstitials (all in Si or Ge), this method was 0.23 eV off on average, or 20% of the gap (54% at worst), and mostly too high, where guessing mid-gap is 26% off. Any that it didn't find in the gap (2) count as at its edge. That missed our pass mark, since it lacked over a fifth of the levels. It gave no value for 1 more. As it's run here, against 31 measured levels of 4d and 5d metals on a site (21 in Si or Ge), this method was 0.17 eV off on average, or 13% of the gap (32% at worst), and mostly too high, where guessing mid-gap is 25% off. Any that it didn't find in the gap (6) count as at its edge. That passed our mark. It gave no value for 2 more. For impurities of all sorts it missed our pass mark in Ge, since it lacked over a fifth of the levels and it often mistook the change from one guest to another: 30 levels were 23% of the gap off on average, and mostly too high. The tests of the method as it's run here weren't blind: the calculation, and our rules for which values count, were refined after results on those cases had been seen, though nothing was fitted to them."}, "values": {"host_band_gap_eV": 0.28, "stable_charges": null, "transition_levels": [{"charges": "+2/0", "above_valence_band_eV": null, "below_conduction_band_eV": null}]}}}, "formation_energy_from_the_elements_in_mid_gap": {"about": "The guest comes from its element at 0 K, and any atom that it replaces returns to its own, so no compound limits their chemical potentials. The Fermi level is in the middle of HSE06's gap, and each method has its own lowest charge there. The elements have r²SCAN's structures and magnetic orders in each method, but for weak moments and moves worth under 0.05 eV, and any change that r²SCAN found in a larger supercell is added in each. Unless it's noted otherwise, the r²SCAN and rev-vdW-DF2 values are VASP's, shifted by our DFT code's difference from it on single points in r²SCAN. The HSE06 value comes from the same code and supercells as its levels, with no dispersion forces. The rev-vdW-DF2 value comes from single points in VASP on r²SCAN's structures and spins, at each charge within 0.5 eV of the lowest in r²SCAN. HSE06's and rev-vdW-DF2's formation energies haven't been checked against measurements. The charge in mid-gap is +2 in r²SCAN+rVV10, 0 in rev-vdW-DF2.", "r²SCAN+rVV10": {"program": "VASP, shifted towards our DFT code", "charge": 2, "energy_eV": 1.98}, "HSE06": {"no_value": "It isn't settled in this method."}, "rev-vdW-DF2": {"program": "VASP, shifted towards our DFT code", "charge": 0, "energy_eV": 1.96}, "agreement": {"on_the_sign": "they agree", "spread_eV": 0.02, "spread_as_percent_of_the_mean_size": 1}}, "explaining_quantities": {"about": "These are for the first supercell, and the charges that came out stable, except those whose energy is only an estimate. Each functional relaxes from the last one's structure, and stops once it's predicted to gain under 8 meV more (16 in r²SCAN, after its first step), so distances may be a few hundredths of an Å off its own minimum, or still the last one's. One k-point can split bonds that should be equal, by as much as 6% for a soft centre in a narrow gap, and so a splitting of that size doesn't show a real distortion. A guest's move off its site may be false too. Orbitals are Kohn–Sham ones at the supercell's one k-point, which misses the band edges, and count from that functional's own valence-band top with no correction for the cell's charge, so they aren't transition levels. The nearest atoms needn't all be bonded.", "host_band_edges_on_r²SCAN+rVV10's_structure_with_the_mean_potentials_aligned": {"r²SCAN+rVV10": {"valence_band_top_eV": 0.0, "conduction_band_bottom_eV": 0.26}, "HSE06": {"valence_band_top_eV": -0.16, "conduction_band_bottom_eV": 0.27}}, "host_static_permittivity_in_r²SCAN_principal_values": [32.1, 232.4, 232.4], "r²SCAN+rVV10": {"moments_and_shares": "within VASP's atomic spheres", "by_charge": {"+2": {"nearest_atoms_Å": {"Sb": [2.77], "Te": [2.81, 2.83, 2.83, 2.9, 2.92, 2.99]}, "largest_move_of_a_host_atom_Å": 0.22, "the_cell's_moment_μB": 2, "moment_on_the_guest_μB": 1.59, "highest_filled_orbital": {"eV": -0.3, "percent_on_the_guest": 6}, "lowest_empty_orbital": {"eV": 0.1, "percent_on_the_guest": 32}}, "0": {"nearest_atoms_Å": {"Te": [2.49, 2.9, 2.9, 2.92], "Sb": [2.71, 2.73, 2.74]}, "largest_move_of_a_host_atom_Å": 0.58, "the_cell's_moment_μB": 0, "highest_filled_orbital": {"eV": -0.11, "percent_on_the_guest": 16}, "lowest_empty_orbital": {"eV": 0.31, "percent_on_the_guest": 32}}}}, "HSE06": {"moments_and_shares": "Hirshfeld's and Voronoi's, in our DFT code", "by_charge": {"+2": {"is_settled": false, "nearest_atoms_Å": {"Sb": [2.75], "Te": [2.82, 2.82, 2.84, 2.85, 2.85, 2.91]}, "largest_move_of_a_host_atom_Å": 0.35, "the_cell's_moment_μB": 2, "moment_on_the_guest_μB": 1.71, "highest_filled_orbital": {"eV": -0.27, "percent_on_the_guest": 2}, "lowest_empty_orbital": {"eV": 0.48, "percent_on_the_guest": 15}}, "0": {"is_settled": false, "nearest_atoms_Å": {"Te": [2.45, 2.88, 2.88, 2.89], "Sb": [2.7, 2.72, 2.73]}, "largest_move_of_a_host_atom_Å": 0.6, "the_cell's_moment_μB": 0, "highest_filled_orbital": {"eV": -0.11, "percent_on_the_guest": 8}, "lowest_empty_orbital": {"eV": 0.67, "percent_on_the_guest": 15}}}}, "DD-RSH-CAM": {"moments_and_shares": "Hirshfeld's and Voronoi's, in our DFT code", "by_charge": {"+2": {"is_settled": false, "nearest_atoms_Å": {"Te": [2.84, 2.84, 2.85, 2.85, 2.85, 2.86], "Sb": [3.3, 3.35]}, "largest_move_of_a_host_atom_Å": 0.18, "the_cell's_moment_μB": 4, "moment_on_the_guest_μB": 2.76, "highest_filled_orbital": {"eV": -0.11, "percent_on_the_guest": 14}, "lowest_empty_orbital": {"eV": 0.38, "percent_on_the_guest": 13}}, "0": {"is_settled": false, "nearest_atoms_Å": {"Sb": [2.74], "Te": [2.79, 2.81, 2.82, 2.82, 2.9, 2.91]}, "largest_move_of_a_host_atom_Å": 0.27, "the_cell's_moment_μB": 2, "moment_on_the_guest_μB": 1.69, "highest_filled_orbital": {"eV": 0.05, "percent_on_the_guest": 18}, "lowest_empty_orbital": {"eV": 0.44, "percent_on_the_guest": 6}}}}}, "structure": {"host": {"relaxed_in": "r²SCAN+rVV10", "relaxed_by": "our DFT code", "cell": {"a": 4.286, "c": 30.922}, "sites": [["Sb", "6c", 0, 0, 0.3973], ["Te", "3a", 0, 0, 0], ["Te", "6c", 0, 0, 0.2145]], "starting_structure": "a measured one from the Crystallography Open Database"}, "defect_in_r²SCAN+rVV10": {"supercell_vectors_Å": [[10.716, -3.712, 0.0], [-4.286, 2.475, -10.307], [0.0, 14.849, 0.0]], "the_16_nearest_atoms_from_the_guest_by_charge_Å": {"+2": [["Sb", 0.02, -0.06, -2.77], ["Te", -0.06, 2.61, -1.05], ["Te", 2.24, -1.35, -1.08], ["Te", -2.25, -1.33, -1.08], ["Te", 2.05, 1.1, 1.73], ["Te", -2.02, 1.11, 1.79], ["Te", 0.02, -2.41, 1.77], ["Sb", 0.05, -0.07, 3.66], ["Te", 4.23, 2.5, -1.15], ["Te", -4.33, 2.47, -1.16], ["Sb", 2.15, 3.68, -2.93], ["Sb", -2.21, 3.67, -2.92], ["Sb", 4.33, 0.05, -2.84], ["Te", -0.03, -5.04, -1.2], ["Sb", -4.33, 0.0, -2.9], ["Sb", 2.11, -3.85, -2.87]], "0": [["Te", -0.05, 0.05, 2.49], ["Sb", 2.32, 1.36, 0.32], ["Sb", -2.36, 1.36, 0.21], ["Sb", 0.02, -2.73, 0.27], ["Te", -2.06, -1.19, -1.67], ["Te", 2.04, -1.2, -1.68], ["Te", -0.04, 2.31, -1.78], ["Sb", 0.03, -0.01, -4.05], ["Te", 4.28, -0.02, 2.04], ["Te", -4.32, -0.02, 1.99], ["Te", -2.17, -3.77, 1.95], ["Te", 2.11, 3.83, 1.94], ["Te", -2.19, 3.78, 1.96], ["Te", 2.17, -3.8, 2.0], ["Sb", -0.03, 4.89, 0.18], ["Sb", 4.22, -2.48, 0.31]]}}}, "notes": {"on all the methods": ["Charges from +4 to 0 were calculated, in a supercell of 50 atoms whose images lie 11.3 Å apart. There, at one mean-value k-point, away from Γ, VASP relaxed 79 defect structures with PBEsol, and then, with r²SCAN+rVV10, the best at each charge that the defect held. A relaxation stops, often at its first step in the second functional, once it is predicted to gain under 4 meV more in the first or 8 meV in the second (16 after its first step), and that gain is counted. One that runs out of steps may have up to 50 meV left. The size correction (after Kumagai and Oba) uses a static permittivity of 32 to over 200 by axis. Across a direct gap of only 0.29 eV that permittivity may be too large, and so the correction too small. It may also be unconverged. Of the structures in PBEsol, 48 began from random places, at charges of +4, +2, +1 and 0, and two of these came to no usable end. Where PBEsol left other forms near the best there, the lowest few were relaxed in r²SCAN+rVV10 too. Last, five in PBEsol began from the best structure of a nearby charge. That stage found no clearly lower state that is counted. Since the first supercell's size can decide between close structures, one more of them, at a charge of 0, was relaxed in r²SCAN+rVV10 in a larger one too. No clearly lower state came of that.", "Only its likeliest places and some random ones were calculated, so a lower one may have been missed.", "A guest that takes a host atom's site, and leaves that atom between the others, can count as this defect too, but the search often misses such forms. The values aren't compared with those of the two as separate defects, which may cost less.", "Only the nearest neighbours are listed, so longer bonds may be left out.", "Every value leaves out spin–orbit coupling, which in r²SCAN+rVV10 narrows the host's gap by 0.16 eV (59%).", "The host was relaxed with its symmetry kept. On a coarser k-mesh that both codes took, VASP's gap with the supercell's PAW files differs from our DFT code's in HSE06 by −0.080 eV (−18.4%), and in DD-RSH-CAM by −0.078 eV (−27.9%). The conduction-band bottom is set by our DFT code's gap, so depths below it from VASP's cells would change by as much against VASP's own.", "DD-RSH-CAM's share of exact exchange comes from the electronic permittivity in r²SCAN, and wasn't made self-consistent. Fitted to the screening in the random-phase approximation on r²SCAN's bands, its inverse range is 1.18 Å⁻¹.", "Spin–orbit coupling closes the host's gap in r²SCAN, or nearly does, and may invert its bands, so that gap's change may understate how far the edges move.", "The search can still miss a lower structure. In 91 settled defects of a random sample, twelve further random starting structures at each charge that they held lowered the least energy at some Fermi level by over 0.1 eV in 11, in r²SCAN's first supercell. The median of those falls was 0.4 eV (17% of the gap), and the largest 1.9 eV. Counting unstable charges too, 27 of 424 states fell by over 0.1 eV. This record's values include no such further random structures.", "To scale any error here, 0.1 eV is 23% of this crystal's gap in HSE06. The tests and other runs of ours that the methods' notes cite mostly used earlier builds of the programs."], "on r²SCAN+rVV10": ["Aligned by the mean electrostatic potential, HSE06's valence-band top lies 0.16 eV below r²SCAN+rVV10's, and its conduction-band bottom 0.02 eV above r²SCAN+rVV10's, whose gap is 0.26 eV with the supercell's settings. Unless it is said below, a deep level stays put while those edges move, so its depth changes by that edge's shift.", "With r²SCAN+rVV10, VASP also relaxed the states that are stable or nearly so in a larger supercell, of 95 atoms whose images lie 14.9 Å apart, and corrected them likewise. That changed their energies by −0.05 eV at +2, +0.12 eV at +1 and +0.04 eV at 0. In that cell they and the perfect crystal were last relaxed with four k-points in place of one, which by itself changed their energies by up to 0.12 eV. The results include those changes, while the structures and the relaxation that follows a capture are the first cell's. Any other charge takes the change of the nearest one that was repeated. Counting from the valence-band top, the first cell alone gave (+2/+1) at 0.14 eV; (+1/0) at 0.25 eV.", "The level (+2/0) takes more than one electron at once, but there the charge +1 lies 0.08 eV higher, so near that a negative U isn't shown.", "At a charge of +2, with two unpaired electrons and 83% of the atoms' spin on one Mo, it has 1 Sb at 2.77 Å and 6 Te at 2.81 to 2.99 Å. At a charge of 0, it has 4 Te at 2.49 to 2.92 Å and 3 Sb at 2.71 to 2.74 Å.", "From its element at 0 K, whatever else that would form, it costs 0.48 eV less.", "At a charge of +1 the defect can capture an electron from the conduction-band bottom, which frees 0.27 eV. The atoms then rearrange, by 40.1 amu^½ Å in mass-weighted distance. An atom moves by 1.5 Å or more, even to the nearest copy of the final structure. Any error in HSE06's gap passes into these energies. This capture is at the level (+1/0), 0.17 eV above the valence-band top and 0.27 eV below the conduction-band bottom. That isn't among the levels above, since the state at a charge of +1 misses being stable by 0.08 eV where it comes nearest. In that state, with one unpaired electron and 77% of the atoms' spin on one Mo, it has 1 Sb at 2.72 Å and 6 Te at 2.80 to 2.95 Å. With the atoms held, the captured electron's level lies near its band as the supercell's own run has that, which needn't be at the edge from which these energies count. So it may be mixed with that band's states, which would weaken the forces, and the relaxation energy, the phonons' energy, the Huang–Rhys factor, the barrier and any emission aren't settled. One pair of parabolas doesn't describe so long a move, so the phonons' energy, the Huang–Rhys factor and the barrier can't be trusted. This isn't the light of a transition within Mo's own d or f shells, which wasn't calculated. In our tests of an earlier version of this method in GaN, emission peaks were 0.15 to 0.9 eV too low, or 4 to 26% of its gap. In r²SCAN+rVV10 a larger supercell with four k-points makes the relaxation energy 41% higher. Neither cell's value is known to be right. This capture's own is the first cell's, so it and the distance, Huang–Rhys factor, barrier and emission that go with it can't be trusted. The zero-phonon line doesn't depend on it.", "Where Mo has a partly filled d or f shell, its levels are less sure, since r²SCAN misplaces such a shell. The spin isn't settled, since in the first supercell, with four unpaired electrons the charge of +2 lies only about 0.02 eV higher than with two; and with two unpaired electrons the charge of 0 lies only about 0.02 eV higher than with none. No run was made at a negative charge, since the search stops where PBEsol shows no level of the defect's own for more electrons, so such a state isn't ruled out. That near the valence-band top, and at so high a charge, (+2/0) may not lie in the gap at all, given the error of the correction for the cell's size.", "At a charge of +4, where it isn't stable, the last carriers may be the band's own, which only so small a cell holds near the defect.", "The chemical potentials rest on energies at 0 K in r²SCAN+rVV10, by our DFT code, of the elements, the host and any competing phases, each relaxed within its symmetry and searched for lower magnetic states in small cells. Those phases were picked from lists of known and predicted crystals by earlier calculations and learned potentials' estimates, so one may have been missed. Unmeasured cells that seem to be only the host with a little of the guest weren't counted."], "on HSE06": ["Our DFT code then relaxed the perfect cell and ten of the defect's structures in HSE06, on the same lattice but without dispersion forces. The perfect cell's atoms moved by up to 0.03 Å, which gained 0.04 eV, and the defect's structures were given the same moves beforehand. The valence-band top and the gap of 0.47 eV are HSE06's by our DFT code for the crystal's own cell, whose atoms were relaxed likewise, but on a k-mesh and with its symmetry kept. That widened the gap by 0.04 eV.", "At each structure's end our DFT code searched for a lower electronic state, with the net spin free. The atoms were held in that search, so it can miss a state that is lower only once they have moved. For the states that count it found none more than 0.03 eV lower.", "At a charge of +2 the defect was also relaxed from the structure and spin that it has in DD-RSH-CAM, which gave no clearly lower state that it holds tightly. At a charge of +1 the defect was also relaxed from the structure and spin that it has in DD-RSH-CAM, which gave no clearly lower state that it holds tightly. At a charge of 0 the defect was also relaxed from the structure and spin that it has in DD-RSH-CAM, which gave no clearly lower state that it holds tightly.", "With r²SCAN+rVV10, VASP also relaxed the states that are stable or nearly so in a larger supercell, of 95 atoms whose images lie 14.9 Å apart, and corrected them likewise. That changed their energies by −0.05 eV at +2, +0.12 eV at +1 and +0.04 eV at 0. In that cell they and the perfect crystal were last relaxed with four k-points in place of one, which by itself changed their energies by up to 0.12 eV. HSE06 wasn't run in that cell, and its energies at those charges are given the same changes. Any other charge takes the change of the nearest one that was repeated.", "As the Fermi level rises through the gap, the defect's charge seems to go from +2 to 0. (+2/0) isn't settled: at a charge of +1, a further electron may well be held like the one before it, but this method can't show by how much. Whatever that state's energy, the charges +2 and 0 cross 0.33 eV above the valence-band top and 0.15 eV below the conduction-band bottom. The charge of 0 may not be stable at all, since the state at a charge of +1 may lie lower. No negative state was found to be stable in the gap.", "Counting from the valence-band top, the study from r²SCAN+rVV10's energies, in HSE06's gap of 0.43 eV on r²SCAN's structure, has (+2/0) at 0.24 eV.", "At a charge of +2, with two unpaired electrons and 83% of the atoms' spin on one Mo, it has 1 Sb at 2.75 Å and 6 Te at 2.82 to 2.91 Å. At a charge of 0, it has 4 Te at 2.45 to 2.89 Å and 3 Sb at 2.70 to 2.73 Å.", "The defect's own relaxation in HSE06 gained 0.05 eV at +4, 0.14 eV at +2, 0.07 eV at +1 and 0.05 eV at 0.", "Where Mo has a partly filled d or f shell, its levels are less sure, since its starting structures and spins come from semilocal functionals, and a hybrid too can misplace such a shell. No run was made at a negative charge, since the search stops where PBEsol shows no level of the defect's own for more electrons, so such a state isn't ruled out.", "These further numbers aren't settled. By HSE06's own states, at +4, +2, +1 and 0, (+2/+1) lies 0.03 eV inside the conduction band."], "on DD-RSH-CAM": ["Our DFT code then relaxed the perfect cell and nine of the defect's structures in DD-RSH-CAM, on the same lattice but without dispersion forces. The perfect cell's atoms moved by up to 0.01 Å, which gained 0.00 eV, and the defect's structures were given the same moves beforehand. The valence-band top and the gap of 0.28 eV are DD-RSH-CAM's by our DFT code for the crystal's own cell, whose atoms were relaxed likewise, but on a k-mesh and with its symmetry kept. That hardly changed the gap. DD-RSH-CAM's share of exact exchange falls from 100% at short range to 3% at long range, which is the inverse of the crystal's electronic permittivity, and is half way between at 0.4 Å.", "At each structure's end our DFT code searched for a lower electronic state, with the net spin free. The atoms were held in that search, so it can miss a state that is lower only once they have moved. At a charge of +4 the state that counts is that search's, with two unpaired electrons, and lies 0.33 eV below the state with no net spin from which the search began, which is part of its gain on relaxing.", "At a charge of +4 the defect was also relaxed from the structure and spin that it has in HSE06, which gave no clearly lower state that it holds tightly. At a charge of +2 the defect was also relaxed from the structure and spin that it has in HSE06, which gave no clearly lower state that it holds tightly.", "With r²SCAN+rVV10, VASP also relaxed the states that are stable or nearly so in a larger supercell, of 95 atoms whose images lie 14.9 Å apart, and corrected them likewise. That changed their energies by −0.05 eV at +2, +0.12 eV at +1 and +0.04 eV at 0. In that cell they and the perfect crystal were last relaxed with four k-points in place of one, which by itself changed their energies by up to 0.12 eV. DD-RSH-CAM wasn't run in that cell, and its energies at those charges are given the same changes. Any other charge takes the change of the nearest one that was repeated.", "As the Fermi level rises through the gap, the defect's charge seems to go from +2 to 0. (+2/0) isn't settled: at a charge of +1, a further electron may well be held like the one before it, but this method can't show by how much. Whatever that state's energy, the charges +2 and 0 cross 0.24 eV above the valence-band top and 0.04 eV below the conduction-band bottom. The charge of 0 may not be stable at all, since the state at a charge of +1 may lie lower. No negative state was found to be stable in the gap.", "Counting from the valence-band top, the study from r²SCAN+rVV10's energies, in HSE06's gap of 0.4 eV, has (+2/0) at 0.24 eV. That puts (+2/0) 0.19 eV below HSE06's conduction-band bottom.", "At a charge of +2, with four unpaired electrons and 69% of the atoms' spin on one Mo, it has 6 Te at 2.85 Å and 2 Sb at 3.30 to 3.35 Å. At a charge of 0, with two unpaired electrons and 78% of the atoms' spin on one Mo, it has 1 Sb at 2.74 Å and 6 Te at 2.79 to 2.91 Å.", "The defect's own relaxation in DD-RSH-CAM gained 0.36 eV at +4, 0.03 eV at +2, 0.02 eV at +1 and 0.02 eV at 0.", "Where Mo has a partly filled d or f shell, its levels are less sure, since its starting structures and spins come from semilocal functionals, and a hybrid too can misplace such a shell. No run was made at a negative charge, since the search stops where PBEsol shows no level of the defect's own for more electrons, so such a state isn't ruled out.", "These further numbers aren't settled. By DD-RSH-CAM's own states, at +4, +2, +1 and 0, (+2/+1) lies 0.09 eV inside the conduction band."]}, "run_times": ["HSE06 single point, with a search for lower states, in our DFT code (50 atoms): 193 s on 8 vCPUs (AMD EPYC).", "HSE06 relaxation, with a search for lower states, in our DFT code, 12 runs (50 to 51 atoms): 161 to 1,854 s each on 8 vCPUs (AMD EPYC, Intel Xeon).", "HSE06 band edges of the host in our DFT code (5 atoms): 8 s on 16 vCPUs (AMD EPYC).", "HSE06 relaxation of the host's own cell in our DFT code (5 atoms): 22 s on 8 vCPUs (Intel Xeon).", "HSE06 band edges of the host in our DFT code (5 atoms): 18 s on 8 vCPUs (Intel Xeon).", "DD-RSH-CAM single point, with a search for lower states, in our DFT code (50 atoms): 222 s on 8 vCPUs (AMD EPYC).", "DD-RSH-CAM relaxation, with a search for lower states, in our DFT code, 11 runs (50 to 51 atoms): 157 to 3,720 s each on 8 vCPUs (AMD EPYC, Intel Xeon).", "DD-RSH-CAM band edges of the host in our DFT code (5 atoms): 7 s on 16 vCPUs (AMD EPYC).", "DD-RSH-CAM relaxation of the host's own cell in our DFT code (5 atoms): 43 s on 8 vCPUs (Intel Xeon).", "DD-RSH-CAM band edges of the host in our DFT code (5 atoms): 16 s on 8 vCPUs (AMD EPYC).", "HSE06 single point of a reference in our DFT code (1 atoms): 11 s on 8 vCPUs (AMD EPYC).", "r²SCAN+rVV10 single point, with a search for lower states, in our DFT code, 3 runs (50 to 51 atoms): 116 to 429 s each on 8 vCPUs (Intel Xeon).", "r²SCAN+rVV10 single point of a reference in our DFT code (1 atoms): 4 s on 8 vCPUs (AMD EPYC)."]}